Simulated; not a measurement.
{"formula": "PbMgBr4", "space_group": "P2/m", "property": "orbital make-up of the electronic states", "method": {"name": "r²SCAN+rVV10, with Löwdin's projections of the states", "program": "our DFT code", "known_error": "In our tests on 61 crystals, our DFT code and VASP agreed within 0.05 eV on a centre and 1 point on a share nine times in ten, but another choice of orbitals often changes a share by 10 to 60% of itself, and typically moves a centre by 0.1 eV, or by 0.3 for an early metal's d and 0.7 for a metal's p."}, "notes": ["Our DFT code projects the states on free atoms' orbitals, made orthogonal by Löwdin's method, and our own script averages over energy, so counts and shares are approximate.", "A shell's centre is the mean energy of the middle 80% of its filled states, over all its element's atoms, and its marks are the means around their 10% and 90% points. Its count includes its share of the bonds, so a formally empty shell has one too.", "Energies are from the valence-band top, and states are counted down to −17 eV. A shell may have gaps between its marks, so its centre is a mean and needn't be a level. Weight in a distant band can pull a mark far out, and the centre too.", "The shares of the highest filled and the lowest empty state are means over any states that are degenerate with them. Those within 0.3 eV can differ, since a flatter band nearby can outweigh that state.", "The rest of the states lies in shells that aren't named, such as most elements' outer s, or in no orbital, as between the atoms. Most metals' empty p shells aren't projected on, so their neighbours' counts and shares take in part of that weight.", "These states are calculated without spin–orbit coupling, which would split Br 4p and Pb 6p.", "The remaining notes are on the crystal's structure and ground state.", "Without spin–orbit coupling, the gap in r²SCAN+rVV10 of a halide of Tl or Pb is typically about 10% too narrow.", "With spin–orbit coupling a gap in r²SCAN+rVV10 is usually too narrow, so it needn't be nearer the real one than the gap without."], "values": {"filled_shells": {"Pb 6s": {"electrons_per_atom": 2.0, "centre_eV": -6.59, "lower_mark_eV": -7.9, "upper_mark_eV": -0.6}, "Pb 6p": {"electrons_per_atom": 1.4, "centre_eV": null, "lower_mark_eV": null, "upper_mark_eV": -1.8}, "Br 4p": {"electrons_per_atom": 5.5, "centre_eV": -2.07, "lower_mark_eV": -3.6, "upper_mark_eV": -0.9}}, "shares_within_0.3_eV_of_the_valence_band_top_percent": {"Br 4p": 82, "Pb 6s": 17, "the rest": 1}, "shares_within_0.3_eV_of_the_conduction_band_bottom_percent": {"Pb 6p": 67, "Br 4p": 23, "the rest": 11}, "shares_of_the_highest_filled_state_percent": {"Br 4p": 82, "Pb 6s": 17}, "shares_of_the_lowest_empty_state_percent": {"Pb 6p": 76, "Br 4p": 12, "the rest": 13}}, "structure": {"cell": {"a": 6.259, "b": 4.022, "c": 7.349, "beta": 92.25}, "sites": [["Pb", "1a", 0, 0, 0], ["Mg", "1f", 0, 0.5, 0.5], ["Br", "2m", 0.2384, 0, 0.364], ["Br", "2n", 0.2627, 0.5, 0.8004]], "relaxed_in": "r²SCAN+rVV10", "starting_structure": "a calculated one from the Alexandria database"}, "ground_state": {"method": "r²SCAN+rVV10", "program": "our DFT code", "energy_above_hull_meV_per_atom": 48, "magnetic_order": "none"}, "notes_on_the_results": {"notes": ["Part of Pb 6p lies far down, among the s bands, which pull its lower mark down to −14.3 eV, and can pull its centre too, which comes out at −4.16 eV, so neither is given as a value."]}, "run_times": {"this_property": ["Our DFT code, r²SCAN+rVV10 single point with density of states (6 atoms, 96 k-points, 1,008-point k-mesh for the density of states): 17 s on 16 vCPUs (AMD EPYC)."]}}